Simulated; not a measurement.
{"formula": "Ag2ZrI8", "space_group": "C2/m", "property": "orbital make-up of the electronic states", "method": {"name": "r²SCAN+rVV10, with Löwdin's projections of the states", "program": "our DFT code", "known_error": "In our tests on 61 crystals, our DFT code and VASP agreed within 0.05 eV on a centre and 1 point on a share nine times in ten, but another choice of orbitals often changes a share by 10 to 60% of itself, and typically moves a centre by 0.1 eV, or by 0.3 for an early metal's d and 0.7 for a metal's p."}, "notes": ["Our DFT code projects the states on free atoms' orbitals, made orthogonal by Löwdin's method, and our own script averages over energy, so counts and shares are approximate.", "A shell's centre is the mean energy of the middle 80% of its filled states, over all its element's atoms, and its marks are the means around their 10% and 90% points. Its count includes its share of the bonds, so a formally empty shell has one too.", "Energies are from the valence-band top, and states are counted down to −12 eV, or −17 for Zr 4d and I 5p. A shell may have gaps between its marks, so its centre is a mean and needn't be a level. Weight in a distant band can pull a mark far out, and the centre too.", "The shares of the highest filled and the lowest empty state are means over any states that are degenerate with them. Those within 0.3 eV can differ, since a flatter band nearby can outweigh that state.", "The rest of the states lies in shells that aren't named, such as most elements' outer s, or in no orbital, as between the atoms. Most metals' empty p shells aren't projected on, so their neighbours' counts and shares take in part of that weight.", "These states are calculated without spin–orbit coupling, which would split I 5p.", "The remaining notes are on the crystal's structure and ground state.", "The gap of a halide in r²SCAN+rVV10 is typically 25 to 35% too narrow, by our tests."], "caution": "The crystal's structure or ground state is in some doubt; see the notes after the results.", "structure": {"cell": {"a": 11.575, "b": 11.372, "c": 7.094, "beta": 108.26}, "sites": [["Ag", "4i", 0.1386, 0, 0.5987], ["Zr", "2a", 0, 0, 0], ["I", "4i", 0.24, 0, 0.2966], ["I", "4i", 0.413, 0, 0.8163], ["I", "8j", 0.0819, 0.1884, 0.8024]], "relaxed_in": "r²SCAN+rVV10", "starting_structure": "a calculated one from the Alexandria database"}, "values": {"filled_shells": {"Ag 4d": {"electrons_per_atom": 9.8, "centre_eV": -3.3, "lower_mark_eV": -4.1, "upper_mark_eV": -1.5}, "Zr 4d": {"electrons_per_atom": 2.7, "centre_eV": null, "lower_mark_eV": null, "upper_mark_eV": -1.3}, "I 5p": {"electrons_per_atom": 5.2, "centre_eV": -1.93, "lower_mark_eV": -4.0, "upper_mark_eV": -0.4}}, "shares_within_0.3_eV_of_the_valence_band_top_percent": {"I 5p": 89, "Ag 4d": 9, "Zr 4d": 1, "the rest": 1}, "shares_within_0.3_eV_of_the_conduction_band_bottom_percent": {"I 5p": 71, "Zr 4d": 18, "Ag 4d": 2, "the rest": 8}, "shares_of_the_highest_filled_state_percent": {"I 5p": 90, "Ag 4d": 8, "the rest": 1}, "shares_of_the_lowest_empty_state_percent": {"I 5p": 60, "Zr 4d": 27, "Ag 4d": 3, "the rest": 10}}, "ground_state": {"method": "r²SCAN+rVV10", "program": "our DFT code", "energy_above_hull_meV_per_atom": 60, "magnetic_order": "none"}, "notes_on_the_results": {"notes": ["Part of Zr 4d lies far down, among the s bands, which pull its lower mark down to −7.7 eV, and can pull its centre too, which comes out at −2.69 eV, so neither is given as a value.", "The remaining notes are on the crystal's structure and ground state.", "The crystal's relaxation moved far from the starting structure."]}, "run_times": {"this_property": ["Our DFT code, r²SCAN+rVV10 single point with density of states (11 atoms, 4×4×4 k-mesh, 441-point k-mesh for the density of states): 23 s on 16 vCPUs (AMD EPYC)."]}}